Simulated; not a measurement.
{"formula": "Li5ReO5", "space_group": "C2/m", "property": "electric field gradients and quadrupole couplings", "method": {"name": "r²SCAN", "program": "dft", "known_error": "In our tests on 74 crystals, none a known magnet or with a U, 83 quadrupole couplings lay typically 10% from the measured ones, but small ones can be far off, and in four salts with nearly degenerate d orbitals Fe's Mössbauer splittings were mostly 1.6 to 3 times too large."}, "notes": ["The gradients are for atoms at rest. Vzz is the tensor's principal value of largest size. A coupling is the size of eQVzz/h, for the isotope's tabulated quadrupole moment Q (Stone, IAEA, INDC(NDS)-0833, 2021). A site's number counts its element's sites in the structure's order. The gradients are calculated with harder PAW data than usual, which can change the gradients at elements other than Re by about a tenth.", "Spin–orbit coupling is left out, which can move the gradients at and beside Re. In our tests it moved some heavy elements' by next to nothing, and Bi's in Bi₂Se₃ by over half.", "The gradients are those of the magnetic state, whose order, uneven filling of the orbitals or slight distortion can give a site a gradient or an asymmetry that the structure's symmetry forbids. Where it makes a site's atoms differ, the largest is given. An NQR line leaves out the hyperfine field of that order, which would split it.", "The remaining notes are on the crystal's structure and ground state.", "The ground state's two gaps alone don't show whether spin–orbit coupling has inverted the bands.", "The magnetic orders were compared without spin–orbit coupling, which is strong on Re, and can change which is lowest.", "r²SCAN can choose the wrong magnetic order, or give one to a crystal that really has none."], "caution": "The crystal's structure or ground state is in some doubt; see the notes after the results.", "structure": {"cell": {"a": 9.588, "b": 3.944, "c": 5.729, "beta": 108.44}, "sites": [["Li", "2a", 0, 0, 0], ["Li", "4i", 0.2911, 0, 0.1578], ["Li", "4i", 0.3113, 0, 0.6377], ["Re", "2c", 0, 0, 0.5], ["O", "2d", 0, 0.5, 0.5], ["O", "4i", 0.1465, 0, 0.3268], ["O", "4i", 0.155, 0, 0.8182]], "relaxed_in": "r²SCAN", "starting_structure": "a calculated one from the Open Quantum Materials Database"}, "values": {"sites": {"Li1": {"Vzz_1e21_V_per_m2": 0.41, "asymmetry": 0.3, "isotope": "7Li", "quadrupole_coupling_size_MHz": 0.392, "highest_NQR_line_MHz": 0.199}, "Li2": {"Vzz_1e21_V_per_m2": -0.123, "asymmetry": 0.65, "isotope": "7Li", "quadrupole_coupling_size_MHz": 0.119, "highest_NQR_line_MHz": 0.064}, "Li3": {"Vzz_1e21_V_per_m2": -0.139, "asymmetry": 0.71, "isotope": "7Li", "quadrupole_coupling_size_MHz": 0.135, "highest_NQR_line_MHz": 0.073}, "Re": {"Vzz_1e21_V_per_m2": -16.5, "asymmetry": 0.38, "Vzz_axis": "along b (towards a neighbouring O)", "isotope": "187Re", "quadrupole_coupling_size_MHz": 776, "highest_NQR_line_MHz": 227}, "O1": {"Vzz_1e21_V_per_m2": 7.07, "asymmetry": 0.16, "isotope": "17O", "quadrupole_coupling_size_MHz": 4.38, "highest_NQR_line_MHz": 1.31}, "O2": {"Vzz_1e21_V_per_m2": -3.48, "asymmetry": 0.65, "isotope": "17O", "quadrupole_coupling_size_MHz": 2.16, "highest_NQR_line_MHz": 0.605}, "O3": {"Vzz_1e21_V_per_m2": -4.53, "asymmetry": 0.16, "isotope": "17O", "quadrupole_coupling_size_MHz": 2.8, "highest_NQR_line_MHz": 0.837}}}, "ground_state": {"method": "r²SCAN", "program": "dft", "energy_above_hull_meV_per_atom": 41, "magnetic_order": "antiferromagnetic"}, "notes_on_the_results": {"notes": ["By Löwdin's projections, Re's d orbitals hold 4.87 electrons, and dxy + dx²−y² − (dxz + dyz)/2 − dz² is −0.49, with z along the axis of Vzz. These counts move charge from anions to cations, so they compare only between sites with like neighbours, and to about 0.03 electron. A positive imbalance makes Vzz more positive, but uneven p orbitals, which aren't counted, often outweigh it.", "The remaining notes are on the crystal's structure and ground state.", "Against the structure on which the magnetic orders were first compared, the lowest one's relaxation strains the crystal by up to 2.5% and shifts atoms by up to 0.09 Å.", "Without a U, the gap in r²SCAN of a compound with moments on an open d shell can be several times too narrow."]}, "run_times": {"this_property": ["r²SCAN single point with electric field gradients (22 atoms, 200 k-points, spin-polarised, 800 eV cutoff): 86 s on 16 vCPUs (Intel Xeon).", "r²SCAN single point (22 atoms, 200 k-points, spin-polarised): 27 s on 16 vCPUs (Intel Xeon).", "Together these used 30 vCPU-minutes."]}}